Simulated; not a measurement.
{"formula": "C3BiH9", "space_group": "P-1", "property": "refractive index and optical absorption", "method": {"name": "r²SCAN+rVV10 by independent particles, moved to HSE06's gap, without excitons, local fields, phonons or spin–orbit coupling", "program": "dft", "known_error": "In our tests on three crystals of molecules or rare-gas atoms the refractive index was 6 to 9% too high, partly because their relaxed cells are denser than the measured ones."}, "notes": ["If p, d or f levels of Bi form a band edge, spin–orbit coupling mixes them, which can shrink the spread between polarisations.", "The onsets rest on HSE06's gap, which is too narrow in such crystals, and leave out excitons, which lower a real edge and so take back much of that error, or reverse it. In our two tests, that gap lay 0.3 and 0.4 eV above the measured edge of absorption.", "Coordinates of k are in the reciprocal axes of the conventional cell.", "The remaining notes are on the crystal's structure and ground state.", "In a crystal of molecules, the gap in r²SCAN+rVV10 was typically 35 to 45% narrower than by G₀W₀ in our tests.", "With spin–orbit coupling a gap in r²SCAN+rVV10 is usually too narrow, so it needn't be nearer the real one than the gap without."], "caution": "Some of these results are doubtful; see the notes after them.", "values": {"refractive_index_at_long_wavelengths": 1.83, "electronic_permittivity": 3.37, "refractive_index_at_589_nm": 1.89, "refractive_index_at_589_nm_by_polarisation": {"at 26° from c": 1.85, "at 47° from a": 1.89, "at 26° from b": 1.93}, "birefringence_at_long_wavelengths": 0.056, "birefringence_at_589_nm": 0.07, "abbe_number": 21, "onset_of_direct_absorption_at_1_per_μm_eV": 4.58, "onset_above_band_gap_eV": 0.05, "onset_of_direct_absorption_at_10_per_μm_eV": 4.8, "direct_absorption_at_589_nm_per_μm": 0, "efficiency_of_an_ideal_solar_cell_0.5_μm_thick_by_direct_absorption_percent": 0.0}, "structure": {"cell": {"a": 6.01, "b": 6.382, "c": 8.628, "alpha": 101.54, "beta": 96.89, "gamma": 120.5}, "sites": [["C", "2i", 0.0223, 0.3659, 0.1684], ["C", "2i", 0.164, 0.2414, 0.7131], ["C", "2i", 0.4381, 0.7762, 0.6228], ["Bi", "2i", 0.3739, 0.6608, 0.8536], ["H", "2i", -0.0303, 0.8005, 0.402], ["H", "2i", -0.0695, 0.6777, 0.7212], ["H", "2i", 0.0061, 0.2301, 0.0612], ["H", "2i", 0.1779, 0.56, 0.1759], ["H", "2i", 0.0494, 0.128, 0.7868], ["H", "2i", 0.3125, 0.1984, 0.6888], ["H", "2i", 0.2444, 0.6742, 0.5334], ["H", "2i", 0.5302, 0.9813, 0.6496], ["H", "2i", 0.4306, 0.275, 0.4255]], "relaxed_in": "r²SCAN+rVV10", "starting_structure": "a measured one from the Crystallography Open Database"}, "ground_state": {"method": "r²SCAN+rVV10", "program": "dft", "energy_above_hull_meV_per_atom": 170, "magnetic_order": "none"}, "notes_on_the_results": {"notes": ["Every transition is moved up by 0.56 eV, which makes the least direct gap 4.58 eV, as in HSE06. The band gap in HSE06 is 4.54 eV, and without phonons nothing is absorbed between the two.", "The transition across r²SCAN+rVV10's least direct gap, at the zone-boundary point k = (0.5, 0, −0.5), is allowed: its Kane energy 2|p|²/m is 2.57 eV, as a mean over polarisations.", "Some polarisation reaches 1 per μm at 4.58 eV, and at 4.80 eV all of them do, a spread of 0.22 eV. The first polarisation lies at 11° from b and the last at 49° from c, 88° apart.", "Up to 12 eV, the mean ε₂, smoothed by 0.1 eV, has peaks of 4.9 at 5.9 eV and 2.4 at 9.5 eV.", "Spin–orbit coupling, which is left out, narrows the least direct gap by 0.13 eV, and may move the onsets by as much.", "The remaining notes are on the crystal's structure and ground state.", "Its volume ends 8% smaller than in the measured structure from which it began. The calculation leaves out thermal and zero-point expansion."]}, "run_times": {"this_property": ["HSE06 single point with band energies (26 atoms, 18 k-points, bands at 9 k-points): 15 s on 16 vCPUs (AMD EPYC).", "r²SCAN+rVV10 single point with independent-particle optics (26 atoms, 75 k-points, 101 bands, k·p interpolation between the k-points): 21 s on 16 vCPUs (AMD EPYC).", "r²SCAN+rVV10 single point with independent-particle optics (26 atoms, 75 k-points, 1 k-point for the optics, 41 empty bands): 14 s on 16 vCPUs (AMD EPYC).", "Together these used 13 vCPU-minutes."]}}